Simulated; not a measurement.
{"formula": "Mn3Fe9Co", "space_group": "P1", "property": "magnetic ground state among collinear orders", "method": {"name": "r²SCAN", "program": "dft", "known_error": "On metals of V to Ni other than oxides and halides in our tests, it told rightly whether a magnet has a net moment or is an antiferromagnet in 82 of 96, made strong magnets' net moments 14% too large on average, and gave moments to 13 of 22 that have no magnetic order. Its competing phases and elements may have used any of our builds. Put on one zero, their energies agreed within 0.13 meV per atom in nine of ten, but about one magnetic run in fifty ended in another state."}, "notes": ["The moments are spins alone, and a site's is that within a sphere whose radius is about 0.4 of its atom's shortest bond.", "A label such as Mn1 counts that element's sites, in the structure's order.", "Moments that are too large can reverse the polarisation's sign, as they do in iron.", "r²SCAN puts the magnetic metals Cr, Fe and Co too low in energy beside many of their compounds, so one that has been made can seem unstable, most of all where that element is among its competing phases.", "In our tests r²SCAN made most magnetic metals' net moments too large, a few by over half. A weak moment can be several times too large, and even a large one may not be real."], "caution": "Some of these results are doubtful; see the notes after them.", "values": {"magnetic_order": "ferrimagnetic", "kind_of_order_is_decided_in_this_method": true, "net_moment_μB_per_formula_unit": 28.66, "magnetisation_T": 2.13, "site_moments_μB": {"Mn1": 3.26, "Mn2": 3.26, "Mn3": -3.17, "Fe1": 2.7, "Fe2": 2.74, "Fe3": 2.77, "Fe4": 2.71, "Fe5": 2.78, "Fe6": 2.79, "Fe7": 2.73, "Fe8": 2.77, "Fe9": 2.81, "Co": 2.0}, "spin_polarisation_at_fermi_level_percent": -28, "list_of_orders": [{"order": "the ground state's order (spins opposed in none of the Fe3–Fe7 pairs at 2.42 Å, none of the Fe2–Fe5 pairs at 2.44 Å, none of the Fe1–Fe9 pairs at 2.45 Å, all of the Mn1–Mn3 pairs at 2.51 Å, none of the Fe8–Mn2 pairs at 2.52 Å and none of the Fe3–Mn1 pairs at 2.52 Å)", "energy_meV_per_magnetic_atom": 0}, {"order": "parallel spins", "energy_meV_per_magnetic_atom": 34}, {"order": "spins opposed in none of the Fe3–Fe7 pairs at 2.42 Å, all of the Fe2–Fe5 pairs at 2.44 Å, none of the Fe1–Fe9 pairs at 2.45 Å, all of the Mn1–Mn3 pairs at 2.51 Å, none of the Fe8–Mn2 pairs at 2.52 Å and none of the Fe3–Mn1 pairs at 2.52 Å", "energy_meV_per_magnetic_atom": 47}, {"order": "Fe and Co opposed to Mn (spins opposed in none of the Fe3–Fe7 pairs at 2.42 Å, none of the Fe2–Fe5 pairs at 2.44 Å, none of the Fe1–Fe9 pairs at 2.45 Å, none of the Mn1–Mn3 pairs at 2.51 Å, all of the Fe8–Mn2 pairs at 2.52 Å and all of the Fe3–Mn1 pairs at 2.52 Å)", "energy_meV_per_magnetic_atom": 63}, {"order": "spins opposed in all of the Fe3–Fe7 pairs at 2.42 Å, none of the Fe2–Fe5 pairs at 2.44 Å, none of the Fe1–Fe9 pairs at 2.45 Å, all of the Mn1–Mn3 pairs at 2.51 Å, all of the Fe8–Mn2 pairs at 2.52 Å and none of the Fe3–Mn1 pairs at 2.52 Å", "energy_meV_per_magnetic_atom": 82}]}, "structure": {"cell": {"a": 2.509, "b": 8.448, "c": 8.544, "alpha": 118.23, "beta": 95.84, "gamma": 95.53}, "sites": [["Mn", "1a", 0, 0, 0], ["Mn", "1a", 0.1955, 0.5324, 0.1517], ["Mn", "1a", 0.595, 0.7666, 0.0757], ["Fe", "1a", 0.0553, 0.8476, 0.3916], ["Fe", "1a", 0.139, 0.6836, 0.7581], ["Fe", "1a", 0.4049, 0.2305, 0.918], ["Fe", "1a", 0.4376, 0.0813, 0.3168], ["Fe", "1a", 0.5107, 0.918, 0.6908], ["Fe", "1a", 0.6737, 0.6122, 0.4602], ["Fe", "1a", 0.743, 0.4528, 0.834], ["Fe", "1a", 0.7982, 0.3027, 0.2345], ["Fe", "1a", 0.9114, 0.1504, 0.6118], ["Co", "1a", 0.2851, 0.3827, 0.538]], "relaxed_in": "r²SCAN", "starting_structure": "a calculated one from the Alexandria database"}, "ground_state": {"method": "r²SCAN", "program": "dft", "energy_above_hull_meV_per_atom": 103}, "notes_on_the_results": {"notes": ["By their coarse meshes of k-points, the list's energies can be several meV off.", "The polarisation is averaged over about 0.1 eV, and is negative since it favours the minority spin.", "Spins are parallel out to 2.49 Å, and opposed in all of the Mn1–Mn3 pairs at 2.51 Å and in none of the Mn2–Mn2 pairs at 2.51 Å.", "This is the lowest state found from 47 collinear starts. The list's distances and energies, per Mn or Fe or Co atom, are from rougher runs with fewer k-points, on the structure relaxed from parallel spins. Some spins of a parallel start turned over by themselves, so there is no relaxed parallel state to compare with. The list leaves out further states, from +47 up."]}}